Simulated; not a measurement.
{"formula": "LiCaMnCl5", "space_group": "C2/c", "property": "effective masses", "method": {"name": "r²SCAN+U+rVV10 without spin–orbit coupling or phonons, as the bare bands' conductivity masses, averaged over each edge's carriers at 300 K", "program": "The DFT code and BoltzTraP2 26.3.1"}, "notes": ["A carrier's mass is the harmonic mean over directions.", "The distance to the next band is the least at one k-point, among the states within 0.1 eV of the edge.", "The moments are held in their order, which a real crystal may have lost at 300 K. Another order, even of nearly the same energy, can halve or double a heavy mass.", "Values are capped at 50 mₑ. A heavier mass is only rough, and the interpolation's noise can make it far too light.", "These masses can depend strongly on the U, and with the same U two codes differed by a quarter in one of our tests. Real carriers in such a crystal may hop as small polarons, which are left out.", "The remaining notes are on the crystal's structure and ground state.", "In our tests on five chlorides and bromides, the gap in r²SCAN with a U was up to 1.5 eV too narrow.", "r²SCAN+U+rVV10 can choose the wrong magnetic order, or give one to a crystal that really has none."], "caution": "Some of these results are doubtful; see the notes after them.", "values": {"electron_mass_mₑ": 4.4, "electron_masses_by_direction_mₑ": {"along b": 3.4, "at 5° from the normal to the bc plane": 4.2, "at 5° from c": 6.5}, "electron_density_of_states_mass_mₑ": 2.2, "effective_density_of_conduction_states_at_300_K_per_cm3": 8.5e+19, "conduction_bottom_at": "Γ", "distance_to_the_next_conduction_band_of_its_spin_eV": 0.08, "hole_mass_mₑ": 8.3, "hole_masses_by_direction_mₑ": {"along a": 5.2, "along b": 6.0, "normal to the ab plane": "over 50"}, "hole_density_of_states_mass_mₑ": 6.7, "effective_density_of_valence_states_at_300_K_per_cm3": 4.4e+20, "valence_top_at": "Γ", "distance_to_the_next_valence_band_of_its_spin_eV": 0.05}, "structure": {"cell": {"a": 10.189, "b": 10.222, "c": 10.114, "beta": 119.79}, "sites": [["Li", "4e", 0, 0.3063, 0.25], ["Ca", "4a", 0, 0, 0], ["Mn", "4e", 0, 0.6293, 0.25], ["Cl", "4e", 0, 0.0818, 0.25], ["Cl", "8f", 0.0316, 0.2613, 0.9686], ["Cl", "8f", 0.194, 0.4639, 0.3341]], "relaxed_in": "r²SCAN+U+rVV10 (U = 1.7 eV on Mn)", "starting_structure": "a calculated one from the Alexandria database"}, "ground_state": {"method": "r²SCAN+U+rVV10", "program": "dft", "energy_above_hull_meV_per_atom": 99, "magnetic_order": "antiferromagnetic", "kind_of_order_is_decided_in_this_method": false}, "notes_on_the_results": {"notes": ["Holes, whose edge lies at Γ: 5.18 mₑ along a, 6.05 along b and 210 normal to the ab plane, with a harmonic mean of 8.26. Their density-of-states mass, with all bands and valleys, is 6.71 mₑ. At the edge's own wavevector, the next band of its spin lies 0.13 eV lower. Among the states within 0.1 eV of the edge, that vertical distance falls to about 0.05 eV.", "The remaining notes are on the crystal's structure and ground state.", "The magnetic order is undecided, since the lowest states are too close to rank with confidence.", "The gap depends on the order: in r²SCAN+U+rVV10 and on the same k-points, another state, with a net moment of 5.0 μB per formula unit, has a gap that is 0.07 eV narrower."], "on_the_method": {"known_error": "We have no test on magnets or on bands as narrow as its electrons' and holes', whose masses depend strongly on the functional and the U, and whose real carriers often hop as small polarons."}}, "run_times": {"this_property": ["r²SCAN+U+rVV10 single point with band energies, 5 runs (16 atoms, 75 k-points, spin-polarised): from 16 s (bands at 12 k-points) to 2.8 min (bands at 320 k-points) on 16 vCPUs, summing to 6.0 min.", "BoltzTraP2, band interpolation and Boltzmann transport (16 atoms, 18 bands, 125 irreducible k-points): 7 s on 4 vCPUs (AMD EPYC).", "Together these used 96 vCPU-minutes."]}}